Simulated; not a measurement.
{"molecule": "V(NtBu)I3", "what": "How (tert-butylimido)triiodovanadium ionises, takes up an electron and breaks into ions, in the gas", "formula": "C4H9I3NV", "ligands": {"NtBu": "tert-butylimido"}, "about": "Each species is calculated as one molecule in vacuum, in its lowest form found. Molecules are chosen to fill series, and some have never been made.", "series": ["The ions of V(NtBu)X3, in the gas", "Ions by the loss of NtBu from V(NtBu)X3, in the gas", "Ions by the loss of X from V(NtBu)X3, in the gas"], "method": {"program": "PySCF 2.15.1, with density fitting. Our own code converges most of its orbitals, by direct minimisation, moves the atoms, and does some of its sums in a faster order.", "structures": "Relaxed in ωB97X-D3(BJ) and def2-TZVP (def2-SVP on C and H past 12 atoms), with core potentials beyond Kr, and with diffuse s and p functions for an anion. Differences of its forces gave the harmonic vibrations. Hirshfeld's charges and spins rest on spherical, spin-restricted Hartree–Fock atoms in their ground configurations, with fractional fillings.", "search": "A neutral's shapes, conformers and spins were searched with the learned potential OrbMol-v2, and then with DFT. Each ion was relaxed in its likely spins, first in def2-SVP, from the neutral's structure, from forms that the potential proposed and, with up to 8 atoms, from stretched and bent ones. It's the lowest form that any start reached, even if its bonds changed. Other isomers weren't searched for, and may lie lower. For V(NtBu)I3⁺, a low form with other bonds that the search had passed over was then tried in ωB97M-V. Whatever its spin, such a further form is given only if, with the shared terms, it's over 0.05 eV below the first in ωB97M-V, and below it in another functional too.", "energies": "Differences of single points on those structures, with all electrons and scalar relativity (X2C), in x2c-TZVPPall with diffuse s, p and d functions (on H, x2c-TZVPall with a diffuse s). Each electronic state is the lowest found in ωB97X-D3(BJ), and the other methods start from it. Open shells are unrestricted, and so is a singlet where that was found to lower it. The main method is ωB97M-V, whose VV10 term is added after convergence, and B2GP-PLYP is a double hybrid. Each species has the spin that is lowest in ωB97M-V, unless all three other functionals put another lower. PBE0, and r²SCAN more so, tend to spread a hole or an extra electron too widely, which makes such ions too stable. An anion counts only if it holds its electron, in ωB97M-V and at its own structure, since the energy of one that doesn't depends on the basis.", "shared_terms": "Every method's value includes the same spin–orbit shift, from two-component X2C with Boettger's screening, in a split-valence basis, with 30% exact and 70% non-collinear Slater exchange, whose spin part is scaled where a transition metal's spin would otherwise change. In tests that scaling itself lowered a state by up to 0.14 eV (2% of an ionisation energy), and which states had it isn't recorded. The shift can also miss much of a degenerate level's lowering, which matters most in small radicals of heavy metals. Adiabatic values and thresholds are for 0 K, with the same unscaled zero-point energies. Vertical ones have none. An affinity is positive where the anion lies below the neutral.", "neutrals_whose_search_was_refined_in_PBE0-D3(BJ)_in_dft": ["V(NtBu)I3", "VI3", "V(NtBu)I2"]}, "checks_against_measurements": ["On 24 measured vertical ionisation energies of transition metals' compounds (d⁰ and d¹⁰ halides and oxides, metallocenes and two carbonyls), ωB97M-V is off by a mean of 0.22 eV (2.3%), which passes the limit of 5% that was set beforehand, as do its trends. It had no case like this one, so this counts as unchecked.", "On 23 measured adiabatic ionisation energies of transition metals' compounds (small oxides, carbonyls, Cp compounds and three monofluorides), ωB97M-V is off by a mean of 0.22 eV (2.9%), which passes the limit of 5% that was set beforehand, as do its trends. It had no case like this one, so this counts as unchecked.", "On 36 measured adiabatic electron affinities of transition metals' compounds (mostly oxides and carbonyls, with only two halides), ωB97M-V is off by a mean of 0.20 eV (9.8%), which passes the limit of 12% that was set beforehand, as do its trends. It had no case like this one, so this counts as unchecked.", "On 14 measured vertical detachment energies (two thirds of them of metal halides' closed-shell anions), ωB97M-V is off by a mean of 0.13 eV (2.7%), but that is too few to judge. It gave no value for 1 more. Its mean signed error is -2.0%, and its largest is 0.22 eV. Its differences between related molecules are 17% off, and 5 of the 5 that are clearly not zero have the right sign. The other methods' mean errors are PBE0-D3(BJ) 11.1% on 14, r²SCAN-D4 15.0% on 14, B2GP-PLYP-D3(BJ) 5.4% on 14, CCSD(T) 1.2% on 14.", "On 16 measured thresholds of dissociative ionisation (of halomethanes, three hydrides and three carbonyls), ωB97M-V is off by a mean of 0.25 eV (2.1%), which passes the limit of 3% that was set beforehand, as do its trends. It had no case like this one, so this counts as unchecked.", "Vertical affinities and the other thresholds have no check of their own."], "check_of_the_search": "120 of these molecules, of up to 25 atoms, were drawn at random and calculated again from other starts, with twice the search. Of 63 main-group ones, 59 kept their ionisation energies and adiabatic affinity within 0.05 eV (about 0.5% of an ionisation energy), and in 1 a value changed by over 0.2 eV or only one search found the ion. Of 57 with a transition metal, 54 kept their ionisation energies and adiabatic affinity within 0.05 eV (about 0.5% of an ionisation energy), and in none a value changed by over 0.2 eV or only one search found the ion.", "check_in_a_second_code": "Psi4 1.11 repeated ωB97M-V's single points for 56 small molecules drawn at random, from its own first guess and with no search for the electronic state. Of 99 adiabatic ionisation energies and affinities, 88 agree within 0.02 eV (about 0.2% of an ionisation energy, or 1% of an affinity), and 9 differ by over 0.1 eV. In 8 of those Psi4's total energies are the higher, as they would be if it stopped in a higher state. The median difference is 0.3 meV. ", "doubts": ["ωB97X-D3(BJ)'s bonds from iodine to heavy atoms are often 1 to 2% shorter than PBE0-D3(BJ)'s, and probably too short and stiff. We estimate that this lowers every method's vertical affinity and detachment energy by about 0.05 eV for each iodine, and by up to 0.3 eV (10 to 17%) in SnI4.", "Some of these results are doubtful; see the notes after them."], "ionisation": {"vertical_ionisation_energy": {"eV": {"ωB97M-V": 8.81, "PBE0-D3(BJ)": 8.5, "r²SCAN-D4": 8.31, "B2GP-PLYP-D3(BJ)": 8.67}, "agreement": "They agree on its sign, and span 0.50 eV (6% of ωB97M-V's).", "of_which_eV": {"spin–orbit": -0.3}}, "adiabatic_ionisation_energy": {"eV": {"ωB97M-V": 8.8, "PBE0-D3(BJ)": 8.68, "r²SCAN-D4": 8.7, "B2GP-PLYP-D3(BJ)": 8.8}, "agreement": "They agree on its sign, and span 0.12 eV (1% of ωB97M-V's).", "of_which_eV": {"zero-point": -0.01, "spin–orbit": -0.1}}, "the_ion's_relaxation_from_the_neutral's_structure_in_ωB97M-V_eV": -0.19, "the_orbital_that_is_emptied_in_ωB97M-V": {"percent_on": {"I 5p": 100}, "rms_radius_Å": 2.8, "without_that_electron_it_is_a": "doublet"}}, "attachment": {"vertical_electron_affinity": {"eV": {"ωB97M-V": 2.93, "PBE0-D3(BJ)": 2.61, "r²SCAN-D4": 2.22, "B2GP-PLYP-D3(BJ)": 1.36}, "agreement": "They agree on its sign, and span 1.57 eV (54% of ωB97M-V's).", "of_which_eV": {"spin–orbit": -0.03}}, "adiabatic_electron_affinity": {"eV": {"ωB97M-V": 3.46, "PBE0-D3(BJ)": 3.13, "r²SCAN-D4": 2.77, "B2GP-PLYP-D3(BJ)": 1.52}, "agreement": "They agree on its sign, and span 1.94 eV (56% of ωB97M-V's).", "of_which_eV": {"zero-point": 0.03, "spin–orbit": -0.04}}, "anion's_vertical_detachment_energy": {"eV": {"ωB97M-V": 3.71, "PBE0-D3(BJ)": 3.34, "r²SCAN-D4": 2.89, "B2GP-PLYP-D3(BJ)": 1.65}, "agreement": "They agree on its sign, and span 2.06 eV (56% of ωB97M-V's).", "of_which_eV": {"spin–orbit": -0.05}}, "the_ion's_relaxation_from_the_neutral's_structure_in_ωB97M-V_eV": -0.5, "the_extra_electron's_orbital_in_the_relaxed_anion_in_ωB97M-V": {"percent_on": {"V 3d": 75, "I 5p": 22}, "rms_radius_Å": 1.6, "without_that_electron_it_is_a": "singlet"}}, "breaking": {"a_threshold_is": "The least energy that an electron has to bring, for two parts at rest in their lowest forms. An ion can appear later than that, since no barrier or rate of breaking is calculated, and attachment happens only at the molecule's resonances, which aren't calculated either. A negative threshold means that the step gives out energy. To break a bond into neutrals or an ion pair, an electron usually has to excite the molecule first, which can take several eV more than the energy given. Only the breaks that are listed were calculated, and another, such as one within a ligand or the loss of H2 or HX, may need less.", "breaks": [{"parts": [{"species": "VI3", "name": "vanadium triiodide", "spins": {"VI3": "triplet", "VI3⁺": "doublet", "VI3⁻": "quartet"}, "in_ωB97M-V_eV": {"adiabatic ionisation energy": 8.79, "adiabatic electron affinity": 3.66}}, {"species": "NtBu", "name": "tert-butylnitrene", "spins": {"NtBu": "triplet", "NtBu⁺": "doublet", "NtBu⁻": "doublet"}, "in_ωB97M-V_eV": {"adiabatic ionisation energy, to NtBu⁺ (rearranged)": 6.0, "adiabatic electron affinity": 0.28}, "notes": ["NtBu⁺ has 1 stretched or broken C–C bond (2.60 Å) and 1 new C–N contact at a bonding distance (1.42 Å)."]}], "thresholds": [{"bond dissociation energy at 0 K": "V(NtBu)I3 → VI3 + NtBu", "eV": {"ωB97M-V": 3.63, "PBE0-D3(BJ)": 3.8, "r²SCAN-D4": 4.3, "B2GP-PLYP-D3(BJ)": 5.81}, "agreement": "They agree on its sign, and span 2.18 eV (60% of ωB97M-V's).", "of_which_eV": {"zero-point": -0.13, "spin–orbit": 0.0}}, {"dissociative ionisation": "e⁻ + V(NtBu)I3 → VI3⁺ + NtBu + 2 e⁻", "eV": {"ωB97M-V": 12.42, "PBE0-D3(BJ)": 12.24, "r²SCAN-D4": 12.35, "B2GP-PLYP-D3(BJ)": 13.55}, "agreement": "They agree on its sign, and span 1.31 eV (11% of ωB97M-V's).", "of_which_eV": {"zero-point": -0.12, "spin–orbit": -0.07}, "dissociation_energy_of_V(NtBu)I3⁺_into_these_in_ωB97M-V_eV": 3.62}, {"dissociative ionisation": "e⁻ + V(NtBu)I3 → VI3 + NtBu⁺ (rearranged) + 2 e⁻", "eV": {"ωB97M-V": 9.63, "PBE0-D3(BJ)": 9.72, "r²SCAN-D4": 10.2, "B2GP-PLYP-D3(BJ)": 11.81}, "agreement": "They agree on its sign, and span 2.18 eV (23% of ωB97M-V's).", "of_which_eV": {"zero-point": -0.13, "spin–orbit": 0.0}, "dissociation_energy_of_V(NtBu)I3⁺_into_these_in_ωB97M-V_eV": 0.83}, {"dissociative attachment": "e⁻ + V(NtBu)I3 → VI3⁻ + NtBu", "eV": {"ωB97M-V": -0.04, "PBE0-D3(BJ)": 0.45, "r²SCAN-D4": 1.21, "B2GP-PLYP-D3(BJ)": 2.47}, "agreement": "They leave its sign open, as one is within 0.05 eV of zero, and span 2.51 eV.", "of_which_eV": {"zero-point": -0.14, "spin–orbit": 0.04}, "dissociation_energy_of_V(NtBu)I3⁻_into_these_in_ωB97M-V_eV": 3.42}, {"dissociative attachment": "e⁻ + V(NtBu)I3 → VI3 + NtBu⁻", "eV": {"ωB97M-V": 3.35, "PBE0-D3(BJ)": 3.6, "r²SCAN-D4": 4.01, "B2GP-PLYP-D3(BJ)": 5.56}, "agreement": "They agree on its sign, and span 2.21 eV (66% of ωB97M-V's).", "of_which_eV": {"zero-point": -0.21, "spin–orbit": 0.0}, "dissociation_energy_of_V(NtBu)I3⁻_into_these_in_ωB97M-V_eV": 6.81}, {"ion pair": "e⁻ + V(NtBu)I3 → VI3⁻ + NtBu⁺ (rearranged) + e⁻", "eV": {"ωB97M-V": 5.97, "PBE0-D3(BJ)": 6.37, "r²SCAN-D4": 7.11, "B2GP-PLYP-D3(BJ)": 8.47}, "agreement": "They agree on its sign, and span 2.50 eV (42% of ωB97M-V's).", "of_which_eV": {"zero-point": -0.14, "spin–orbit": 0.04}}]}, {"parts": [{"species": "V(NtBu)I2", "name": "(tert-butylimido)diiodovanadium", "spins": {"V(NtBu)I2": "doublet", "V(NtBu)I2⁺": "singlet", "V(NtBu)I2⁻": "triplet"}, "in_ωB97M-V_eV": {"adiabatic ionisation energy": 8.41, "adiabatic electron affinity": 2.74}}, {"species": "I", "name": "iodine atom", "spins": {"I": "doublet", "I⁺": "triplet", "I⁻": "singlet"}, "in_ωB97M-V_eV": {"adiabatic ionisation energy": 10.32, "adiabatic electron affinity": 2.92}}], "thresholds": [{"bond dissociation energy at 0 K": "V(NtBu)I3 → V(NtBu)I2 + I", "eV": {"ωB97M-V": 1.82, "PBE0-D3(BJ)": 2.17, "r²SCAN-D4": 2.48, "B2GP-PLYP-D3(BJ)": 3.92}, "agreement": "They agree on its sign, and span 2.10 eV (115% of ωB97M-V's).", "of_which_eV": {"zero-point": -0.05, "spin–orbit": -0.27}}, {"dissociative ionisation": "e⁻ + V(NtBu)I3 → V(NtBu)I2⁺ + I + 2 e⁻", "eV": {"ωB97M-V": 10.23, "PBE0-D3(BJ)": 10.33, "r²SCAN-D4": 10.34, "B2GP-PLYP-D3(BJ)": 10.42}, "agreement": "They agree on its sign, and span 0.19 eV (2% of ωB97M-V's).", "of_which_eV": {"zero-point": -0.02, "spin–orbit": -0.31}, "dissociation_energy_of_V(NtBu)I3⁺_into_these_in_ωB97M-V_eV": 1.43}, {"dissociative ionisation": "e⁻ + V(NtBu)I3 → V(NtBu)I2 + I⁺ + 2 e⁻", "eV": {"ωB97M-V": 12.14, "PBE0-D3(BJ)": 12.53, "r²SCAN-D4": 12.86, "B2GP-PLYP-D3(BJ)": 14.19}, "agreement": "They agree on its sign, and span 2.05 eV (17% of ωB97M-V's).", "of_which_eV": {"zero-point": -0.05, "spin–orbit": -0.48}, "dissociation_energy_of_V(NtBu)I3⁺_into_these_in_ωB97M-V_eV": 3.34}, {"dissociative attachment": "e⁻ + V(NtBu)I3 → V(NtBu)I2⁻ + I", "eV": {"ωB97M-V": -0.92, "PBE0-D3(BJ)": -0.4, "r²SCAN-D4": 0.15, "B2GP-PLYP-D3(BJ)": 1.27}, "agreement": "They disagree on its sign, and span 2.19 eV (238% of ωB97M-V's).", "of_which_eV": {"zero-point": -0.08, "spin–orbit": -0.25}, "dissociation_energy_of_V(NtBu)I3⁻_into_these_in_ωB97M-V_eV": 2.53}, {"dissociative attachment": "e⁻ + V(NtBu)I3 → V(NtBu)I2 + I⁻", "eV": {"ωB97M-V": -1.1, "PBE0-D3(BJ)": -0.8, "r²SCAN-D4": -0.53, "B2GP-PLYP-D3(BJ)": 1.01}, "agreement": "They disagree on its sign, and span 2.11 eV (192% of ωB97M-V's).", "of_which_eV": {"zero-point": -0.05, "spin–orbit": 0.04}, "dissociation_energy_of_V(NtBu)I3⁻_into_these_in_ωB97M-V_eV": 2.35}, {"ion pair": "e⁻ + V(NtBu)I3 → V(NtBu)I2⁺ + I⁻ + e⁻", "eV": {"ωB97M-V": 7.31, "PBE0-D3(BJ)": 7.36, "r²SCAN-D4": 7.33, "B2GP-PLYP-D3(BJ)": 7.51}, "agreement": "They agree on its sign, and span 0.20 eV (3% of ωB97M-V's).", "of_which_eV": {"zero-point": -0.02, "spin–orbit": 0.0}}]}], "notes": ["In ωB97M-V the lowest dissociative ionisation here is e⁻ + V(NtBu)I3 → VI3 + NtBu⁺ (rearranged) + 2 e⁻, at 9.63 eV. Another is lower in B2GP-PLYP-D3(BJ).", "Of the thresholds given, the lowest whose ion keeps its own bonds is e⁻ + V(NtBu)I3 → V(NtBu)I2⁺ + I + 2 e⁻, at 10.23 eV.", "In ωB97M-V the lowest dissociative attachment here is e⁻ + V(NtBu)I3 → V(NtBu)I2 + I⁻, at -1.10 eV. It's the lowest in the other methods too."]}, "structures": [{"species": "V(NtBu)I3", "spin": "singlet", "in_ωB97X-D3(BJ)": {"parts": [{"part": "V", "count": 1, "Hirshfeld_charge_e": 0.21}, {"part": "NtBu", "count": 1, "distances_Å": {"V–N": 1.567}, "Hirshfeld_charge_e": 0.03}, {"part": "I", "count": 3, "distances_Å": {"V–I": 2.484}, "Hirshfeld_charge_e": -0.08}], "angles_degrees": {"I–V–I": [114], "I–V–N": [105]}, "zero_point_energy_eV": 3.551, "atoms_Å": "V 0.000 0.000 0.000; C -1.628 -3.320 0.702; C -2.182 -1.899 0.857; C -3.384 -1.658 -0.064; C -2.518 -1.579 2.318; N -1.136 -0.983 0.446; H -2.394 -4.049 1.005; H -0.737 -3.460 1.331; H -1.348 -3.515 -0.344; H -3.112 -1.843 -1.114; H -3.739 -0.620 0.024; H -4.204 -2.337 0.214; H -2.868 -0.541 2.418; H -3.312 -2.256 2.670; H -1.632 -1.710 2.957; I 0.437 1.415 1.994; I -0.962 1.244 -1.923; I 1.905 -1.473 -0.607"}}, {"species": "V(NtBu)I3⁺", "spin": "doublet", "⟨S²⟩_in_ωB97M-V": 0.77, "starts_relaxed": {"by the learned potential": 24, "by DFT": 3}, "in_ωB97X-D3(BJ)": {"parts": [{"part": "V", "count": 1, "Hirshfeld_charge_e": 0.28, "Hirshfeld_spin": -0.07}, {"part": "NtBu", "count": 1, "distances_Å": {"V–N": 1.564}, "Hirshfeld_charge_e": 0.17, "Hirshfeld_spin": 0.03}, {"part": "I", "count": 2, "distances_Å": {"V–I": 2.535}, "Hirshfeld_charge_e": 0.23, "Hirshfeld_spin": 0.5}, {"part": "I", "count": 1, "distances_Å": {"V–I": 2.432}, "Hirshfeld_charge_e": 0.1, "Hirshfeld_spin": 0.04}], "angles_degrees": {"I–V–I": [79, 125], "I–V–N": [108]}, "zero_point_energy_eV": 3.539, "atoms_Å": "V 0.000 0.000 0.000; C -1.725 -3.221 0.811; C -2.265 -1.789 0.901; C -3.437 -1.554 -0.061; C -2.619 -1.393 2.339; N -1.190 -0.898 0.473; H -2.515 -3.920 1.123; H -0.858 -3.358 1.474; H -1.429 -3.468 -0.219; H -3.156 -1.804 -1.095; H -3.778 -0.509 -0.022; H -4.275 -2.203 0.235; H -2.956 -0.348 2.390; H -3.436 -2.038 2.695; H -1.757 -1.527 3.009; I 0.313 1.849 1.706; I -0.954 1.983 -1.260; I 1.776 -1.447 -0.814"}}, {"species": "V(NtBu)I3⁻", "spin": "doublet", "⟨S²⟩_in_ωB97M-V": 0.79, "starts_relaxed": {"by the learned potential": 24, "by DFT": 3}, "in_ωB97X-D3(BJ)": {"parts": [{"part": "V", "count": 1, "Hirshfeld_charge_e": 0.18, "Hirshfeld_spin": 1.09}, {"part": "NtBu", "count": 1, "distances_Å": {"V–N": 1.601}, "Hirshfeld_charge_e": -0.23, "Hirshfeld_spin": -0.19}, {"part": "I", "count": 3, "distances_Å": {"V–I": 2.611}, "Hirshfeld_charge_e": -0.32, "Hirshfeld_spin": 0.03}], "angles_degrees": {"I–V–I": [106, 121], "I–V–N": [100, 110, 111]}, "zero_point_energy_eV": 3.521, "atoms_Å": "V 0.000 0.000 0.000; C 0.785 -3.641 -1.238; C 1.616 -2.414 -0.839; C 2.516 -2.729 0.364; C 2.450 -1.909 -2.024; N 0.708 -1.363 -0.454; H 1.444 -4.472 -1.541; H 0.118 -3.393 -2.078; H 0.163 -3.972 -0.391; H 3.238 -3.524 0.111; H 1.906 -3.058 1.219; H 3.066 -1.825 0.666; H 3.004 -1.003 -1.733; H 1.793 -1.649 -2.868; H 3.167 -2.681 -2.352; I -1.182 1.125 -2.038; I 2.099 1.471 0.497; I -1.244 -0.289 2.277"}}], "notes_on_the_results": {"doubts": ["ωB97M-V lies 0.52 eV outside the other functionals' range for e⁻ + V(NtBu)I3 → V(NtBu)I2⁻ + I (and over 0.3 eV for the vertical electron affinity, the adiabatic electron affinity, the anion's vertical detachment energy and 5 more thresholds), so the main value is unsure. In smaller compounds of transition metals where it did so, CCSD(T) usually lay towards the others.", "The double hybrid lies 1.61 eV outside the other functionals' range for e⁻ + V(NtBu)I3 → VI3 + NtBu⁺ (rearranged) + 2 e⁻ (and over 0.6 eV for the vertical electron affinity, the anion's vertical detachment energy, the adiabatic electron affinity and 9 more thresholds). Either side may be wrong, as where one determinant describes a species badly.", "The spin–orbit shift, which is only rough for a transition metal's ions, is 0.48 eV for e⁻ + V(NtBu)I3 → V(NtBu)I2 + I⁺ + 2 e⁻ (and over 0.3 eV for the vertical ionisation energy and 1 more threshold).", "The methods disagree on the form of V(NtBu)I3⁺: another is lower in PBE0-D3(BJ) and r²SCAN-D4, by up to 0.30 eV.", "In the reference determinant of B2GP-PLYP-D3(BJ), V(NtBu)I3⁻ is a mixture of spins (⟨S²⟩ is 1.17, against 0.75 for a pure doublet), which makes B2GP-PLYP-D3(BJ) less sure.", "In B2GP-PLYP-D3(BJ), VI3 slid away from the electronic state that it started in.", "In the reference determinant of B2GP-PLYP-D3(BJ), VI3⁺ is a mixture of spins (⟨S²⟩ is 1.02, against 0.75 for a pure doublet), which makes B2GP-PLYP-D3(BJ) less sure.", "In the reference determinant of B2GP-PLYP-D3(BJ), V(NtBu)I2 is a mixture of spins (⟨S²⟩ is 1.28, against 0.75 for a pure doublet), which makes B2GP-PLYP-D3(BJ) less sure.", "In the reference determinant of B2GP-PLYP-D3(BJ), V(NtBu)I2⁻ is a mixture of spins (⟨S²⟩ is 2.21, against 2.00 for a pure triplet), which makes B2GP-PLYP-D3(BJ) less sure.", "In the reference determinant of B2GP-PLYP-D3(BJ), V(NtBu)I3⁺ at the neutral's structure is a mixture of spins (⟨S²⟩ is 0.93, against 0.75 for a pure doublet), which makes B2GP-PLYP-D3(BJ) less sure.", "In PBE0-D3(BJ) and r²SCAN-D4, V(NtBu)I3⁺ at the neutral's structure slid away from the electronic state that it started in.", "In the reference determinant of B2GP-PLYP-D3(BJ), V(NtBu)I3⁻ at the neutral's structure is a mixture of spins (⟨S²⟩ is 0.95, against 0.75 for a pure doublet), which makes B2GP-PLYP-D3(BJ) less sure.", "In r²SCAN-D4 the adiabatic ionisation energy is above the vertical one, by up to 0.21 eV in electronic energy, which a method's own lowest structures and states couldn't give. These are single points on ωB97X-D3(BJ)'s, so at least one of the two values is poor there."]}, "run_times": ["ωB97X-D3(BJ) relaxations of a neutral species, with its vibrations, and its single points in four functionals and with spin–orbit coupling, and its ions at that structure, its Hartree–Fock orbitals and its dipole in small fields, in PySCF, 2 runs (17 to 18 atoms): 1,906 to 2,100 s each on 16 vCPUs (AMD EPYC).", "search over the ions' shapes, conformers and spins, with the learned potential OrbMol-v2, 4 runs (4 to 18 atoms): 28 to 147 s each on 4 vCPUs (AMD EPYC).", "ωB97X-D3(BJ) relaxations of a cation, with its vibrations, and its single points in four functionals and with spin–orbit coupling, in PySCF, 2 runs (17 to 18 atoms): 1,446 to 1,834 s each on 16 vCPUs (AMD EPYC, Intel Xeon).", "ωB97X-D3(BJ) relaxations of an anion, with its vibrations, and its single points in four functionals and with spin–orbit coupling, in PySCF, 2 runs (17 to 18 atoms): 1,827 to 3,441 s each on 16 vCPUs (AMD EPYC, Intel Xeon).", "ωB97X-D3(BJ) relaxations of a cation, with its vibrations, and its single points in four functionals and with spin–orbit coupling, in PySCF, 2 runs (4 to 18 atoms): 1,580 to 1,701 s each on 8 vCPUs (AMD EPYC).", "ωB97X-D3(BJ) relaxations of a neutral species, with its vibrations, and its single points in four functionals and with spin–orbit coupling, and its ions at that structure, its Hartree–Fock orbitals and its dipole in small fields, in PySCF (4 atoms): 1,636 s on 8 vCPUs (AMD EPYC).", "ωB97X-D3(BJ) relaxations of an anion, with its vibrations, and its single points in four functionals and with spin–orbit coupling, in PySCF (4 atoms): 1,422 s on 8 vCPUs (Intel Xeon).", "search over shapes, conformers and spins, with the learned potential OrbMol-v2 (14 atoms): 24 s on 4 vCPUs (AMD EPYC).", "ωB97X-D3(BJ) relaxations of a neutral species, with its vibrations, and its single points in four functionals and with spin–orbit coupling, and its ions at that structure, its Hartree–Fock orbitals and its dipole in small fields, in PySCF, 2 runs (1 to 14 atoms): 43 to 732 s each on 4 vCPUs (AMD EPYC).", "ωB97X-D3(BJ) relaxations of a cation, with its vibrations, and its single points in four functionals and with spin–orbit coupling, in PySCF, 2 runs (1 to 14 atoms): 61 to 588 s each on 4 vCPUs (AMD EPYC).", "ωB97X-D3(BJ) relaxations of an anion, with its vibrations, and its single points in four functionals and with spin–orbit coupling, in PySCF, 2 runs (1 to 14 atoms): 39 to 656 s each on 4 vCPUs (AMD EPYC)."]}